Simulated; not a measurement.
{"formula": "Rb3GeCl7", "space_group": "P4/mbm", "property": "effective masses", "method": {"name": "r²SCAN+rVV10 without spin–orbit coupling or phonons, as the bare bands' conductivity masses, averaged over each edge's carriers at 300 K", "program": "The DFT code and BoltzTraP2 26.3.1", "known_error": "We have no test on bands as narrow as its holes', whose masses depend strongly on the functional, and whose real carriers often hop as small polarons, while in our tests the electrons' masses of 12 semiconductors were 8% off HSE06's."}, "notes": ["A carrier's mass is the harmonic mean over directions.", "The distance to the next band is the least at one k-point, among the states within 0.1 eV of the edge.", "Spin–orbit coupling splits a degenerate valence top, and can make the holes' density-of-states mass lighter.", "The remaining notes are on the crystal's structure and ground state.", "The gap of a halide in r²SCAN+rVV10 is typically 25 to 35% too narrow, by our tests."], "caution": "Some of these results are doubtful; see the notes after them.", "structure": {"cell": {"a": 9.59, "c": 6.857}, "sites": [["Rb", "2a", 0, 0, 0], ["Rb", "4h", 0.1768, 0.6768, 0.5], ["Ge", "2d", 0, 0.5, 0], ["Cl", "2b", 0, 0, 0.5], ["Cl", "4g", 0.1676, 0.6676, 0], ["Cl", "8k", 0.3809, 0.8809, 0.2406]], "relaxed_in": "r²SCAN+rVV10", "starting_structure": "a calculated one from the Open Quantum Materials Database"}, "values": {"electron_mass_mₑ": 1.6, "electron_masses_by_direction_mₑ": {"in the ab plane": 2.8, "along c": 0.87}, "electron_density_of_states_mass_mₑ": 1.6, "effective_density_of_conduction_states_at_300_K_per_cm3": 5.1e+19, "conduction_bottom_at": "Γ", "distance_to_the_next_conduction_band_eV": 0.05, "hole_mass_mₑ": 9.5, "hole_masses_by_direction_mₑ": {"in the ab plane": 8.2, "along c": 14}, "hole_density_of_states_mass_mₑ": 20, "effective_density_of_valence_states_at_300_K_per_cm3": 2.2e+21, "valence_top_at": "M", "distance_to_the_next_valence_band_eV": 0.0}, "ground_state": {"method": "r²SCAN+rVV10", "program": "dft", "energy_above_hull_meV_per_atom": 46, "magnetic_order": "none"}, "notes_on_the_results": {"notes": ["Two bands meet at the valence top, to within 5 meV.", "With spin–orbit coupling the valence top is at Γ, so the holes' masses may differ from these."]}, "run_times": {"this_property": ["r²SCAN+rVV10 single point with band energies, 5 runs (22 atoms, 16 k-points): from 10 s (bands at 18 k-points) to 90 s (bands at 320 k-points) on 16 vCPUs (Intel Xeon), summing to 3.8 min.", "r²SCAN+rVV10 single point with band energies (22 atoms, 16 k-points, bands at 1 k-point): 23 s on 4 vCPUs (Intel Xeon).", "BoltzTraP2, band interpolation and Boltzmann transport (22 atoms, 10 bands, 256 irreducible k-points): 3 s on 4 vCPUs (AMD EPYC).", "Together these used 63 vCPU-minutes."]}}